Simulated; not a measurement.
{"formula": "GaAlO3", "space_group": "R32", "property": "core-level shift in X-ray photoemission", "of": {"line": "O 1s", "reference": "IrO₂, in space group 136"}, "method": {"name": "r²SCAN without spin–orbit coupling, with a core electron taken out of one atom in a supercell of 80 atoms, and the valence electrons relaxed (ΔSCF). Our own script subtracts the reference crystal's result", "program": "VASP 6.6.1, with our DFT code and pydefect 0.10.1 for a charged supercell's images", "known_error": "In our tests on 16 lines of oxides with a gap, 11 shifts were 0.4 to 1.5 eV above the measured ones, by 1.1 on average, and the others, which were Ti's and those of the narrow-gap Bi₂O₂Se, were up to 0.8 below them."}, "notes": ["The hole leaves the supercell charged. The screening part includes a correction of +0.66 eV for its periodic images, with the electrons' permittivity of 3.4 to 3.5 that our DFT code gives in r²SCAN.", "Counted from the valence band's top, as the known error's measurements of such crystals are too, a shift tells as much of that top as of the atom's charge. Counted from the Fermi level, as most spectra are, the line would lie higher by up to that top's real distance from the conduction band. The top is r²SCAN's, whose error differs between kinds of state, so a small shift between two crystals with unlike tops may be the functional's.", "The sites of O are numbered as the structure lists them, and a value without a site is the mean over its atoms.", "A positive shift is a higher binding energy than the reference's. The initial-state part is from the level's depth in the ground state, and the screening part is positive where the hole is screened less well than in the reference. Satellites, vibrations and surfaces are left out.", "The level's depth is from the crystal's own cell, and the screening part from two runs of the supercell with the same settings, with the hole and without. There the hole's atom is a species of its own, and the others may have softer PAW files.", "The reference was calculated at its measured structure.", "The remaining notes are on the crystal's structure and ground state.", "The gap in r²SCAN is typically 20 to 30% too narrow, by our tests."], "structure": {"cell": {"a": 4.876, "c": 13.212}, "sites": [["Ga", "6c", 0, 0, 0.1043], ["Al", "6c", 0, 0, 0.3971], ["O", "9d", 0.3165, 0, 0], ["O", "9e", 0.7055, 0, 0.5]], "relaxed_in": "r²SCAN", "starting_structure": "an ordered model of a disordered alloy, made by putting other elements into a structure from the Materials Project or the Crystallography Open Database and relaxing it with the learned potential PET-OMat"}, "values": {"binding_energy_from_the_valence_band_top_eV": 528.51, "binding_energy_shift_eV": -1.49, "initial_state_part_eV": -3.74, "screening_part_eV": 2.25, "binding_energy_from_the_valence_band_top_by_site_eV": {"O1": 528.42, "O2": 528.59}, "binding_energy_shift_by_site_eV": {"O1": -1.58, "O2": -1.41}, "initial_state_part_by_site_eV": {"O1": -3.86, "O2": -3.62}, "screening_part_by_site_eV": {"O1": 2.28, "O2": 2.21}, "counted_from": "the valence band's top", "reference_counted_from": "the Fermi level"}, "ground_state": {"method": "r²SCAN", "program": "our DFT code", "energy_above_hull_meV_per_atom": 20, "magnetic_order": "none"}, "run_times": {"this_property": ["Our DFT code, r²SCAN DFPT permittivity and Born charges with their ground state (10 atoms, 100 k-points, further k-points of its own for the field's response): 11 s on 4 vCPUs (AMD EPYC).", "pydefect, image-charge correction: 3 s on 4 vCPUs (AMD EPYC).", "Its runs, timed or not, include those on its reference."]}}